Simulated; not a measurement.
{"material": "amorphous Ga₂O₃ on InAlAs₂", "family": "amorphous insulators on silicon, germanium and other cubic channels", "design": {"channel": "InAlAs2", "host": "Ga", "guest": null, "share": 0.2, "nitrogen": 0}, "what": "one periodic stack of amorphous Ga₂O₃ and InAlAs₂(001), with two interfaces", "formula": "Al24Ga68In24As40O114", "method": "A stack is periodic, with two abrupt interfaces on InAlAs₂(001), and has no native oxide, interlayer, hydrogen or fixed charge. Both of the channel's faces end in Al and In. The insulator has just enough extra anions to take the electrons of the faces' cut bonds. The channel is an unstrained, ordered cell of eight atoms, and not a random alloy. The insulator was melted and quenched between the faces by the learned potential PET-MAD, with every mass set to 25 u, under restraints that keep the channel whole, its back bonds free of anions, the anions apart and the film unpolarised. Then r²SCAN relaxed it for up to about eight steps at one k-point, with the channel's inner planes held, and lined up the two sides by the potentials at their atoms. The insulator's edges are medians over 6 cells of the glass alone, which PET-MAD quenched and r²SCAN relaxed. They are from PBE0 with 1/ε∞ of exact exchange, in one snapshot of PET-MAD's zero-point and 300 K vibrations. The channel's edges are HSE06's at r²SCAN's lattice, with the valence edge raised as spin–orbit coupling raises r²SCAN's. The code is our DFT code, but for the channel's lattice and spin–orbit shift and the glass's ε∞, which are VASP's.", "check_against_measurements": {"summary": "This method failed its check, against internal photoemission from one group on 12 channels and photoemission from seven groups on silicon. Between channels, a change in the insulator's conduction edge over the channel's valence edge was 0.68 eV off (root mean square), where 0.5 was allowed and predicting no change gives 0.70. A change of insulator was 0.69 eV off for electrons, against 0.64, and 0.87 for holes, against 0.92. Without silica, both were about twice as far off as predicting no change. Against internal photoemission, the conduction edges of insulators other than silica lay 0.5 eV too low on silicon, on average, and 0.5 eV too high on germanium. Barriers for holes were 0.7 eV too high on average, and Al₂O₃'s and HfO₂'s on silicon 0.9 to 2.3 eV too high. Nine of the alloy channels weren't compared, SiGe among them. The channel's gap, which the barrier for electrons subtracts, is unchecked, as are the density, the permittivity and the bonds.", "properties": {}}, "caveats": ["The potential feels no long-range field, and it sets where the ions near the interface end up, and so the interface's dipole. Melting eight pairs again in r²SCAN moved their mean barriers by up to 0.7 eV, and the standard errors leave that out.", "A stack has a gap if r²SCAN gives it over 0.3 eV at its one k-point. The others are averaged in, and the mean is unsound if they are the majority.", "By our own rule, a cell is partly crystallised if its cations' strongest Bragg peak is over half a perfect crystal's. Glassy ones have 0.15 to 0.4 of it, and some lie between.", "The hybrid's gaps of these glasses can miss those of real films by about 2 eV either way. Silica's is 9.9 eV against a measured 8.9 (Afanas'ev and Stesmans, 2000)."], "this_stack": {"electron_barrier_ev": -0.657, "hole_barrier_ev": 3.981, "r2scan_gap_at_one_k_point_ev": 0.339}, "mean_of_all_stacks": {"electron_barrier_ev": -0.553, "hole_barrier_ev": 3.878, "percent_with_a_gap": 100.0}, "partly_crystallised": false, "strongest_bragg_peak_of_the_cations": 0.179, "mean_atom_of_the_channel_faces": {"bonds_to_insulator_anions": 2.188, "bonds_to_insulator_cations": 0.438, "bonds_along_the_face": 0.0, "share_with_under_four_bonds": 0.0}, "largest_force_left_ev_angstrom": 0.156, "quench_ps": 14.7, "structure_from_learned_potential": {"lattice_angstrom": [[11.771, 0.0, 0.0], [0.0, 11.771, 0.0], [0.0, 0.0, 33.787]], "sites_fractional": [["Al", 0.0417, 0.0315, 0.4424], ["In", 0.2429, 0.245, 0.4258], ["Al", 0.0525, 0.5149, 0.4447], ["In", 0.2505, 0.7356, 0.4422], ["Al", 0.4851, 0.0169, 0.4497], ["In", 0.7287, 0.2308, 0.4337], ["Al", 0.5154, 0.562, 0.4499], ["In", 0.762, 0.7512, 0.4194], ["As", 0.1179, 0.3874, 0.3895], ["As", 0.3941, 0.1195, 0.3918], ["As", 0.1198, 0.877, 0.3982], ["As", 0.3978, 0.6392, 0.3939], ["As", 0.614, 0.3813, 0.3933], ["As", 0.8998, 0.13, 0.3968], ["As", 0.6151, 0.892, 0.3907], ["As", 0.9126, 0.6156, 0.3939], ["Al", 0.0015, 0.2555, 0.3491], ["In", 0.2507, 0.9973, 0.3501], ["Al", 0.0076, 0.754, 0.3502], ["In", 0.2627, 0.5113, 0.3494], ["Al", 0.5075, 0.2528, 0.3496], ["In", 0.7595, 0.0077, 0.3493], ["Al", 0.5091, 0.7601, 0.3485], ["In", 0.7566, 0.4989, 0.3508], ["As", 0.1142, 0.125, 0.3048], ["As", 0.3858, 0.375, 0.3048], ["As", 0.1142, 0.625, 0.3048], ["As", 0.3858, 0.875, 0.3048], ["As", 0.6142, 0.125, 0.3048], ["As", 0.8858, 0.375, 0.3048], ["As", 0.6142, 0.625, 0.3048], ["As", 0.8858, 0.875, 0.3048], ["Al", 0.0, 0.0, 0.2613], ["In", 0.25, 0.25, 0.2613], ["Al", 0.0, 0.5, 0.2613], ["In", 0.25, 0.75, 0.2613], ["Al", 0.5, 0.0, 0.2613], ["In", 0.75, 0.25, 0.2613], ["Al", 0.5, 0.5, 0.2613], ["In", 0.75, 0.75, 0.2613], ["As", 0.1142, 0.375, 0.2177], ["As", 0.3858, 0.125, 0.2177], ["As", 0.1142, 0.875, 0.2177], ["As", 0.3858, 0.625, 0.2177], ["As", 0.6142, 0.375, 0.2177], ["As", 0.8858, 0.125, 0.2177], ["As", 0.6142, 0.875, 0.2177], ["As", 0.8858, 0.625, 0.2177], ["Al", 0.0, 0.25, 0.1742], ["In", 0.25, 0.0, 0.1742], ["Al", 0.0, 0.75, 0.1742], ["In", 0.25, 0.5, 0.1742], ["Al", 0.5, 0.25, 0.1742], ["In", 0.75, 0.0, 0.1742], ["Al", 0.5, 0.75, 0.1742], ["In", 0.75, 0.5, 0.1742], ["As", 0.1142, 0.125, 0.1306], ["As", 0.3858, 0.375, 0.1306], ["As", 0.1142, 0.625, 0.1306], ["As", 0.3858, 0.875, 0.1306], ["As", 0.6142, 0.125, 0.1306], ["As", 0.8858, 0.375, 0.1306], ["As", 0.6142, 0.625, 0.1306], ["As", 0.8858, 0.875, 0.1306], ["Al", 0.0003, 0.9968, 0.0877], ["In", 0.2478, 0.2499, 0.0848], ["Al", 0.0063, 0.4932, 0.0861], ["In", 0.2558, 0.7463, 0.0838], ["Al", 0.5056, 0.9946, 0.0868], ["In", 0.7601, 0.2379, 0.0862], ["Al", 0.4973, 0.5027, 0.088], ["In", 0.7497, 0.752, 0.0869], ["As", 0.0992, 0.3606, 0.0377], ["As", 0.3917, 0.1213, 0.0435], ["As", 0.1147, 0.8794, 0.0441], ["As", 0.3877, 0.6125, 0.0384], ["As", 0.623, 0.3799, 0.0496], ["As", 0.8795, 0.0978, 0.04], ["As", 0.5967, 0.8543, 0.0443], ["As", 0.8975, 0.6264, 0.0462], ["Al", 0.9823, 0.2145, 0.9908], ["In", 0.23, 0.022, 0.0007], ["Al", 0.0038, 0.7534, 0.9995], ["In", 0.2691, 0.4581, 0.9997], ["Al", 0.5046, 0.2658, 0.0071], ["In", 0.7531, 0.9366, 0.9999], ["Al", 0.5073, 0.6916, 0.9818], ["In", 0.7406, 0.5243, 0.0076], ["O", 0.197, 0.4162, 0.7495], ["O", 0.4487, 0.1164, 0.8106], ["Ga", 0.8474, 0.246, 0.8602], ["O", 0.8248, 0.6906, 0.5726], ["O", 0.5784, 0.2329, 0.9614], ["Ga", 0.72, 0.1816, 0.7123], ["Ga", 0.4352, 0.2731, 0.9327], ["O", 0.8853, 0.4071, 0.5564], ["O", 0.7148, 0.2697, 0.891], ["Ga", 0.2987, 0.6661, 0.6915], ["O", 0.5024, 0.4332, 0.7468], ["O", 0.2794, 0.8112, 0.5017], ["Ga", 0.2102, 0.0697, 0.6914], ["Ga", 0.6256, 0.462, 0.7803], ["Ga", 0.0175, 0.9724, 0.6338], ["O", 0.3426, 0.6533, 0.5707], ["Ga", 0.2764, 0.8122, 0.7766], ["Ga", 0.5169, 0.9717, 0.6036], ["O", 0.3286, 0.1634, 0.9179], ["Ga", 0.5597, 0.8569, 0.9183], ["O", 0.7849, 0.1657, 0.5859], ["O", 0.0042, 0.5635, 0.7617], ["O", 0.1657, 0.1012, 0.7846], ["O", 0.9057, 0.3961, 0.8607], ["O", 0.471, 0.3836, 0.8974], ["O", 0.2726, 0.9391, 0.9515], ["Ga", 0.7395, 0.0154, 0.5712], ["Ga", 0.5486, 0.6706, 0.8435], ["Ga", 0.822, 0.46, 0.6751], ["O", 0.6404, 0.2389, 0.6691], ["Ga", 0.9942, 0.2457, 0.672], ["O", 0.5009, 0.1292, 0.6125], ["Ga", 0.6805, 0.7477, 0.5805], ["O", 0.7859, 0.875, 0.8093], ["Ga", 0.6552, 0.7846, 0.7767], ["O", 0.7646, 0.513, 0.6268], ["O", 0.4632, 0.952, 0.8838], ["O", 0.9847, 0.2187, 0.5326], ["Ga", 0.0091, 0.06, 0.5378], ["Ga", 0.834, 0.2604, 0.543], ["O", 0.5754, 0.8608, 0.7336], ["Ga", 0.1645, 0.172, 0.919], ["O", 0.5065, 0.8819, 0.4746], ["O", 0.1135, 0.1881, 0.7081], ["O", 0.7059, 0.903, 0.9369], ["O", 0.4785, 0.8214, 0.961], ["O", 0.2862, 0.2793, 0.4849], ["Ga", 0.6109, 0.3805, 0.8707], ["O", 0.3452, 0.7691, 0.6537], ["O", 0.1509, 0.1202, 0.459], ["O", 0.4195, 0.5791, 0.8544], ["O", 0.8612, 0.3201, 0.6496], ["Ga", 0.8626, 0.5406, 0.5851], ["O", 0.1369, 0.6785, 0.6965], ["O", 0.1383, 0.4318, 0.5621], ["Ga", 0.4049, 0.9, 0.5173], ["Ga", 0.3282, 0.0846, 0.7758], ["O", 0.957, 0.834, 0.6277], ["O", 0.0167, 0.5423, 0.9019], ["O", 0.6475, 0.0544, 0.8179], ["O", 0.4897, 0.5823, 0.9437], ["O", 0.04, 0.4287, 0.6762], ["Ga", 0.1509, 0.2484, 0.7582], ["O", 0.7805, 0.706, 0.7525], ["Ga", 0.3809, 0.5402, 0.909], ["O", 0.6301, 0.3423, 0.5928], ["Ga", 0.7323, 0.2607, 0.6255], ["O", 0.8937, 0.8324, 0.9772], ["Ga", 0.3512, 0.3856, 0.7381], ["O", 0.0968, 0.6765, 0.972], ["Ga", 0.6505, 0.9023, 0.6862], ["Ga", 0.8055, 0.0394, 0.8116], ["O", 0.3844, 0.3203, 0.6141], ["O", 0.3297, 0.5167, 0.6986], ["O", 0.6013, 0.7244, 0.8914], ["O", 0.8102, 0.6524, 0.9178], ["O", 0.7422, 0.2314, 0.5013], ["O", 0.4909, 0.4234, 0.4629], ["O", 0.9473, 0.0809, 0.6682], ["Ga", 0.2631, 0.6127, 0.8427], ["O", 0.7196, 0.7779, 0.6675], ["O", 0.3896, 0.3302, 0.9819], ["O", 0.265, 0.1869, 0.5575], ["O", 0.3374, 0.0216, 0.7205], ["O", 0.3502, 0.7705, 0.7298], ["O", 0.0865, 0.2737, 0.8918], ["Ga", 0.3099, 0.7796, 0.6014], ["Ga", 0.8568, 0.5491, 0.8786], ["O", 0.8964, 0.5951, 0.691], ["O", 0.1418, 0.8743, 0.7534], ["O", 0.1467, 0.6116, 0.4618], ["Ga", 0.4249, 0.8884, 0.7047], ["O", 0.9341, 0.852, 0.7105], ["Ga", 0.4767, 0.6236, 0.5433], ["O", 0.5248, 0.476, 0.6572], ["O", 0.6428, 0.6448, 0.4495], ["O", 0.7094, 0.4381, 0.7108], ["O", 0.7658, 0.8117, 0.4819], ["O", 0.9224, 0.0342, 0.7673], ["Ga", 0.5864, 0.1916, 0.7985], ["Ga", 0.1402, 0.6072, 0.928], ["O", 0.8857, 0.6466, 0.8323], ["Ga", 0.8295, 0.7333, 0.6998], ["O", 0.4058, 0.4614, 0.5445], ["O", 0.2517, 0.6597, 0.894], ["Ga", 0.8277, 0.8043, 0.928], ["Ga", 0.2512, 0.1276, 0.5066], ["O", 0.7398, 0.0241, 0.7052], ["Ga", 0.1754, 0.1725, 0.5994], ["O", 0.5982, 0.1125, 0.4576], ["Ga", 0.4967, 0.9664, 0.8268], ["O", 0.6668, 0.902, 0.602], ["Ga", 0.6064, 0.1529, 0.5093], ["O", 0.9644, 0.9866, 0.4836], ["O", 0.6558, 0.6608, 0.9804], ["Ga", 0.3279, 0.0002, 0.9084], ["Ga", 0.0308, 0.3786, 0.5277], ["O", 0.1539, 0.0366, 0.89], ["O", 0.4984, 0.252, 0.5276], ["O", 0.0873, 0.2812, 0.6255], ["O", 0.3116, 0.2409, 0.7602], ["Ga", 0.492, 0.2641, 0.5802], ["O", 0.5777, 0.7708, 0.5396], ["O", 0.3469, 0.9338, 0.7998], ["O", 0.8015, 0.2138, 0.8081], ["Ga", 0.7265, 0.2956, 0.9462], ["Ga", 0.1539, 0.8458, 0.5314], ["O", 0.1531, 0.0015, 0.5267], ["O", 0.5481, 0.8158, 0.8168], ["O", 0.6856, 0.5173, 0.8757], ["O", 0.8666, 0.2532, 0.9626], ["Ga", 0.8539, 0.5917, 0.7806], ["Ga", 0.9007, 0.8044, 0.8363], ["O", 0.0252, 0.3226, 0.7846], ["O", 0.5916, 0.344, 0.8184], ["Ga", 0.8703, 0.3095, 0.7717], ["O", 0.2457, 0.5027, 0.6245], ["O", 0.2335, 0.6789, 0.7972], ["O", 0.9247, 0.8567, 0.8888], ["O", 0.0315, 0.8993, 0.8274], ["O", 0.383, 0.0429, 0.4922], ["O", 0.0586, 0.0652, 0.5934], ["O", 0.1077, 0.1523, 0.9703], ["Ga", 0.0613, 0.4132, 0.8757], ["Ga", 0.8886, 0.8656, 0.5072], ["Ga", 0.9997, 0.7402, 0.5879], ["O", 0.5881, 0.6096, 0.5838], ["Ga", 0.6148, 0.488, 0.6145], ["O", 0.6205, 0.6152, 0.7981], ["Ga", 0.6057, 0.7609, 0.4857], ["O", 0.1603, 0.4819, 0.8378], ["Ga", 0.6544, 0.594, 0.9264], ["Ga", 0.0147, 0.9867, 0.8738], ["O", 0.162, 0.7971, 0.5844], ["Ga", 0.8948, 0.0089, 0.7137], ["O", 0.8979, 0.0889, 0.8592], ["Ga", 0.095, 0.4431, 0.6215], ["O", 0.604, 0.041, 0.5466], ["O", 0.7908, 0.448, 0.7835], ["Ga", 0.2753, 0.5065, 0.5696], ["O", 0.0066, 0.7837, 0.5318], ["Ga", 0.5713, 0.3712, 0.6996], ["Ga", 0.4091, 0.3609, 0.5008], ["O", 0.873, 0.9702, 0.5505], ["O", 0.6132, 0.2275, 0.7468], ["O", 0.7148, 0.4507, 0.9521], ["O", 0.0061, 0.5794, 0.6037], ["Ga", 0.0434, 0.5547, 0.7071], ["O", 0.4007, 0.8971, 0.5752], ["O", 0.4121, 0.3058, 0.6898], ["O", 0.2686, 0.1208, 0.6439], ["O", 0.8664, 0.2365, 0.7231], ["Ga", 0.4035, 0.196, 0.6498], ["Ga", 0.3701, 0.4393, 0.6524], ["O", 0.2502, 0.4869, 0.9382], ["Ga", 0.0656, 0.983, 0.783], ["O", 0.1357, 0.9417, 0.6721], ["Ga", 0.0884, 0.8256, 0.7048], ["Ga", 0.1022, 0.4664, 0.7879], ["O", 0.9978, 0.4253, 0.4796], ["O", 0.5129, 0.9435, 0.662], ["O", 0.4667, 0.6468, 0.4905]]}, "structure_after_r2scan": {"lattice_angstrom": [[11.771, 0.0, 0.0], [0.0, 11.771, 0.0], [0.0, 0.0, 33.787]], "sites_fractional": [["Al", 0.0291, 0.032, 0.441], ["In", 0.2347, 0.2431, 0.425], ["Al", 0.041, 0.5133, 0.4434], ["In", 0.2381, 0.7339, 0.4403], ["Al", 0.4752, 0.0147, 0.4489], ["In", 0.7186, 0.2298, 0.4346], ["Al", 0.506, 0.5573, 0.4491], ["In", 0.7518, 0.7465, 0.4198], ["As", 0.1112, 0.3858, 0.3892], ["As", 0.3888, 0.1211, 0.3917], ["As", 0.1113, 0.8773, 0.3977], ["As", 0.3897, 0.6388, 0.394], ["As", 0.6089, 0.3821, 0.3938], ["As", 0.8902, 0.1322, 0.3965], ["As", 0.6087, 0.8895, 0.391], ["As", 0.9051, 0.6163, 0.3938], ["Al", 0.998, 0.2534, 0.3486], ["In", 0.2478, 0.9954, 0.3501], ["Al", 0.0036, 0.7523, 0.3499], ["In", 0.2588, 0.5077, 0.3495], ["Al", 0.5061, 0.2526, 0.3493], ["In", 0.755, 0.0044, 0.3494], ["Al", 0.5046, 0.7569, 0.3485], ["In", 0.7528, 0.4953, 0.3505], ["As", 0.1142, 0.125, 0.3048], ["As", 0.3858, 0.375, 0.3048], ["As", 0.1142, 0.625, 0.3048], ["As", 0.3858, 0.875, 0.3048], ["As", 0.6142, 0.125, 0.3048], ["As", 0.8858, 0.375, 0.3048], ["As", 0.6142, 0.625, 0.3048], ["As", 0.8858, 0.875, 0.3048], ["Al", 0.0, 0.0, 0.2613], ["In", 0.25, 0.25, 0.2613], ["Al", 0.0, 0.5, 0.2613], ["In", 0.25, 0.75, 0.2613], ["Al", 0.5, 0.0, 0.2613], ["In", 0.75, 0.25, 0.2613], ["Al", 0.5, 0.5, 0.2613], ["In", 0.75, 0.75, 0.2613], ["As", 0.1142, 0.375, 0.2177], ["As", 0.3858, 0.125, 0.2177], ["As", 0.1142, 0.875, 0.2177], ["As", 0.3858, 0.625, 0.2177], ["As", 0.6142, 0.375, 0.2177], ["As", 0.8858, 0.125, 0.2177], ["As", 0.6142, 0.875, 0.2177], ["As", 0.8858, 0.625, 0.2177], ["Al", 0.0, 0.25, 0.1742], ["In", 0.25, 0.0, 0.1742], ["Al", 0.0, 0.75, 0.1742], ["In", 0.25, 0.5, 0.1742], ["Al", 0.5, 0.25, 0.1742], ["In", 0.75, 0.0, 0.1742], ["Al", 0.5, 0.75, 0.1742], ["In", 0.75, 0.5, 0.1742], ["As", 0.1142, 0.125, 0.1306], ["As", 0.3858, 0.375, 0.1306], ["As", 0.1142, 0.625, 0.1306], ["As", 0.3858, 0.875, 0.1306], ["As", 0.6142, 0.125, 0.1306], ["As", 0.8858, 0.375, 0.1306], ["As", 0.6142, 0.625, 0.1306], ["As", 0.8858, 0.875, 0.1306], ["Al", 0.9969, 0.0, 0.0881], ["In", 0.2439, 0.2541, 0.0847], ["Al", 0.0021, 0.4955, 0.0859], ["In", 0.2543, 0.7474, 0.0848], ["Al", 0.5005, 0.9987, 0.0862], ["In", 0.7548, 0.2438, 0.087], ["Al", 0.4932, 0.5073, 0.0873], ["In", 0.7432, 0.7568, 0.0874], ["As", 0.0948, 0.3644, 0.0359], ["As", 0.3853, 0.1249, 0.0418], ["As", 0.1101, 0.8779, 0.0455], ["As", 0.3842, 0.622, 0.0356], ["As", 0.6181, 0.3848, 0.0487], ["As", 0.8773, 0.1073, 0.0403], ["As", 0.5906, 0.8588, 0.0416], ["As", 0.8897, 0.6303, 0.0466], ["Al", 0.9789, 0.2201, 0.9898], ["In", 0.2137, 0.0273, 0.0029], ["Al", 0.9975, 0.7553, 0.0014], ["In", 0.2561, 0.4723, 0.9967], ["Al", 0.4932, 0.2765, 0.0068], ["In", 0.754, 0.9485, 0.002], ["Al", 0.5006, 0.712, 0.9788], ["In", 0.7293, 0.5365, 0.0074], ["O", 0.1601, 0.4465, 0.7431], ["O", 0.4271, 0.1263, 0.8095], ["Ga", 0.8273, 0.2379, 0.86], ["O", 0.8064, 0.692, 0.5718], ["O", 0.5703, 0.2369, 0.962], ["Ga", 0.697, 0.1819, 0.7117], ["Ga", 0.4266, 0.2661, 0.9333], ["O", 0.8693, 0.4089, 0.5557], ["O", 0.7001, 0.2655, 0.8923], ["Ga", 0.2818, 0.6752, 0.6906], ["O", 0.4805, 0.4353, 0.7476], ["O", 0.2629, 0.8124, 0.5004], ["Ga", 0.1915, 0.0715, 0.6907], ["Ga", 0.5967, 0.4645, 0.7839], ["Ga", 0.0026, 0.9711, 0.6332], ["O", 0.3228, 0.651, 0.5675], ["Ga", 0.2602, 0.8156, 0.7764], ["Ga", 0.4979, 0.9759, 0.6017], ["O", 0.3396, 0.1408, 0.9225], ["Ga", 0.575, 0.86, 0.912], ["O", 0.7633, 0.1647, 0.5868], ["O", 0.9786, 0.5638, 0.7645], ["O", 0.1405, 0.1011, 0.7824], ["O", 0.9072, 0.3741, 0.8628], ["O", 0.4626, 0.3834, 0.8985], ["O", 0.2378, 0.953, 0.9488], ["Ga", 0.7226, 0.0141, 0.5721], ["Ga", 0.5173, 0.6793, 0.8432], ["Ga", 0.8209, 0.4596, 0.6746], ["O", 0.6143, 0.238, 0.6692], ["Ga", 0.9745, 0.2414, 0.6681], ["O", 0.4802, 0.132, 0.6122], ["Ga", 0.6621, 0.7477, 0.5808], ["O", 0.7619, 0.8714, 0.8101], ["Ga", 0.6379, 0.7935, 0.7784], ["O", 0.7551, 0.5141, 0.6271], ["O", 0.4718, 0.9551, 0.8832], ["O", 0.9669, 0.2191, 0.5331], ["Ga", 0.9928, 0.0612, 0.5368], ["Ga", 0.8167, 0.2612, 0.5446], ["O", 0.5606, 0.8722, 0.7348], ["Ga", 0.1699, 0.1532, 0.92], ["O", 0.492, 0.8795, 0.4741], ["O", 0.0929, 0.1913, 0.7057], ["O", 0.7062, 0.9049, 0.9364], ["O", 0.4645, 0.8428, 0.9512], ["O", 0.2719, 0.2792, 0.4847], ["Ga", 0.6039, 0.3784, 0.8722], ["O", 0.3289, 0.7578, 0.6491], ["O", 0.1403, 0.1185, 0.4578], ["O", 0.3877, 0.5957, 0.8596], ["O", 0.8408, 0.3122, 0.6486], ["Ga", 0.8462, 0.5429, 0.5839], ["O", 0.1206, 0.6787, 0.6979], ["O", 0.1206, 0.432, 0.5615], ["Ga", 0.3883, 0.8999, 0.5159], ["Ga", 0.3036, 0.0979, 0.7769], ["O", 0.9397, 0.8352, 0.626], ["O", 0.0023, 0.5283, 0.9035], ["O", 0.6236, 0.0525, 0.8137], ["O", 0.4858, 0.5976, 0.9413], ["O", 0.0061, 0.4316, 0.6742], ["Ga", 0.1168, 0.2443, 0.7568], ["O", 0.7551, 0.705, 0.7539], ["Ga", 0.3848, 0.5254, 0.9101], ["O", 0.6125, 0.3464, 0.5937], ["Ga", 0.7085, 0.2588, 0.6262], ["O", 0.8892, 0.8378, 0.979], ["Ga", 0.3213, 0.3995, 0.7366], ["O", 0.0819, 0.6755, 0.9716], ["Ga", 0.6318, 0.9023, 0.6846], ["Ga", 0.7821, 0.0364, 0.8107], ["O", 0.3672, 0.3234, 0.6145], ["O", 0.3172, 0.5262, 0.6982], ["O", 0.5999, 0.7233, 0.8871], ["O", 0.8048, 0.649, 0.9186], ["O", 0.7259, 0.2308, 0.5029], ["O", 0.4796, 0.4204, 0.4636], ["O", 0.9301, 0.0787, 0.6672], ["Ga", 0.2305, 0.6232, 0.8439], ["O", 0.7014, 0.7755, 0.6692], ["O", 0.3809, 0.3418, 0.9794], ["O", 0.2487, 0.1885, 0.5567], ["O", 0.3209, 0.0399, 0.7217], ["O", 0.3291, 0.7877, 0.727], ["O", 0.1484, 0.2962, 0.9013], ["Ga", 0.2919, 0.777, 0.5984], ["Ga", 0.8531, 0.541, 0.8807], ["O", 0.8866, 0.5976, 0.6939], ["O", 0.1217, 0.8737, 0.7545], ["O", 0.137, 0.6085, 0.4608], ["Ga", 0.4145, 0.9085, 0.7098], ["O", 0.9143, 0.853, 0.7104], ["Ga", 0.4618, 0.6203, 0.5432], ["O", 0.5089, 0.4766, 0.6583], ["O", 0.632, 0.6422, 0.4495], ["O", 0.6994, 0.4352, 0.7072], ["O", 0.7497, 0.8119, 0.4816], ["O", 0.8993, 0.0317, 0.767], ["Ga", 0.568, 0.1959, 0.7982], ["Ga", 0.1194, 0.6235, 0.9243], ["O", 0.8652, 0.6417, 0.8334], ["Ga", 0.8115, 0.73, 0.7016], ["O", 0.3915, 0.4571, 0.5454], ["O", 0.1708, 0.7045, 0.883], ["Ga", 0.8225, 0.7981, 0.9319], ["Ga", 0.2375, 0.1277, 0.5057], ["O", 0.7206, 0.0261, 0.7025], ["Ga", 0.1595, 0.173, 0.5985], ["O", 0.5883, 0.1093, 0.4583], ["Ga", 0.4741, 0.9732, 0.826], ["O", 0.6474, 0.9021, 0.6033], ["Ga", 0.5904, 0.1507, 0.5099], ["O", 0.951, 0.9876, 0.4827], ["O", 0.649, 0.6764, 0.9768], ["Ga", 0.3699, 0.9704, 0.9259], ["Ga", 0.014, 0.3778, 0.5265], ["O", 0.1109, 0.0545, 0.8848], ["O", 0.483, 0.2502, 0.5279], ["O", 0.0719, 0.2833, 0.6246], ["O", 0.2733, 0.2622, 0.7625], ["Ga", 0.4738, 0.2699, 0.5801], ["O", 0.563, 0.7692, 0.5394], ["O", 0.3287, 0.9419, 0.7979], ["O", 0.7751, 0.2145, 0.8077], ["Ga", 0.7188, 0.2985, 0.9478], ["Ga", 0.1368, 0.8474, 0.5295], ["O", 0.1374, 0.0036, 0.5264], ["O", 0.5217, 0.8199, 0.8154], ["O", 0.6864, 0.5095, 0.8763], ["O", 0.8625, 0.2547, 0.96], ["Ga", 0.8294, 0.5904, 0.7819], ["Ga", 0.8779, 0.7986, 0.8376], ["O", 0.0005, 0.3245, 0.7819], ["O", 0.5688, 0.3446, 0.8205], ["Ga", 0.8419, 0.3107, 0.7712], ["O", 0.2273, 0.501, 0.6242], ["O", 0.239, 0.6754, 0.7945], ["O", 0.9031, 0.8518, 0.889], ["O", 0.0027, 0.8972, 0.8269], ["O", 0.3706, 0.0433, 0.4917], ["O", 0.0422, 0.066, 0.5933], ["O", 0.1011, 0.1492, 0.9708], ["Ga", 0.0609, 0.3993, 0.8798], ["Ga", 0.8714, 0.8689, 0.5061], ["Ga", 0.9842, 0.7421, 0.5863], ["O", 0.5695, 0.6107, 0.5858], ["Ga", 0.6037, 0.4916, 0.617], ["O", 0.5912, 0.6143, 0.8006], ["Ga", 0.5908, 0.7581, 0.4853], ["O", 0.1434, 0.4808, 0.8376], ["Ga", 0.6495, 0.5953, 0.9255], ["Ga", 0.9853, 0.9825, 0.8749], ["O", 0.1442, 0.7998, 0.5827], ["Ga", 0.8743, 0.0104, 0.7129], ["O", 0.866, 0.0815, 0.8577], ["Ga", 0.0759, 0.4456, 0.6201], ["O", 0.5861, 0.0382, 0.5477], ["O", 0.7626, 0.4479, 0.7836], ["Ga", 0.2585, 0.504, 0.569], ["O", 0.9893, 0.7859, 0.5304], ["Ga", 0.5553, 0.3758, 0.7013], ["Ga", 0.3949, 0.3595, 0.5006], ["O", 0.8547, 0.9735, 0.5493], ["O", 0.5919, 0.232, 0.7464], ["O", 0.703, 0.4541, 0.9527], ["O", 0.9901, 0.582, 0.602], ["Ga", 0.0377, 0.5464, 0.7113], ["O", 0.3839, 0.8965, 0.574], ["O", 0.3856, 0.3118, 0.6904], ["O", 0.2506, 0.1235, 0.6438], ["O", 0.8427, 0.2319, 0.7238], ["Ga", 0.3852, 0.2006, 0.6502], ["Ga", 0.3542, 0.4438, 0.6524], ["O", 0.2453, 0.52, 0.9345], ["Ga", 0.0421, 0.9801, 0.784], ["O", 0.1181, 0.9414, 0.6732], ["Ga", 0.0686, 0.8243, 0.7059], ["Ga", 0.0792, 0.4668, 0.7893], ["O", 0.9842, 0.4232, 0.4782], ["O", 0.4925, 0.9463, 0.6628], ["O", 0.4567, 0.6417, 0.4904]]}, "definitions": "The barrier for holes is the channel's valence edge less the insulator's, and that for electrons is the insulator's conduction edge less the channel's. By our own rule, the glass's valence edge passes over one filled level for every 20 anions, which in oxides usually puts it 0.2 to 0.7 eV under the highest, and with nitrogen can put it further. Its conduction edge passes over up to as many empty levels that are spread over fewer than ten atoms.", "run_times": ["r²SCAN and HSE06 on the channel's crystal in our DFT code (8 atoms): 322 s on 16 vCPUs (Intel Xeon).", "melt, quench and vibrations of the glass with PET-MAD, 6 runs (125 atoms): 2,142 to 2,286 s each on 4 vCPUs (AMD EPYC).", "r²SCAN relaxation of the glass in our DFT code, 6 runs (125 atoms): 135 to 645 s each on 16 vCPUs (AMD EPYC, Intel Xeon).", "levels of the glass in our DFT code, once with HSE06 and twice with dielectric-dependent PBE0, 6 runs (125 atoms): 434 to 827 s each on 16 vCPUs (AMD EPYC).", "melt and quench of the insulator on the channel with PET-MAD, 10 runs (270 atoms): 627 to 1,713 s each on 16 vCPUs (AMD EPYC, Intel Xeon).", "r²SCAN relaxation of the stack in our DFT code, 10 runs (270 atoms): 322 to 541 s each on 16 vCPUs (AMD EPYC, Intel Xeon)."]}